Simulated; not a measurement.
{"formula": "La3Mg3In8", "space_group": "Immm", "property": "plasma frequency and Fermi velocity", "method": {"name": "r²SCAN", "program": "The DFT code and BoltzTraP2 26.3.1", "known_error": "In our tests on 28 metals, its plasma frequencies missed the measured ones by 13% in the median and were mostly too high, most of all in the magnets Fe and FeSn, at 1.7 and 2.6 times the measured."}, "notes": ["BoltzTraP2 interpolated the bands from 1642 irreducible k-points. The sums over the Fermi surface are at 300 K, without spin–orbit coupling. The plasma frequency is Drude's, unscreened. All electrons are taken to have one mean free path λ, which isn't calculated. Correlations that make electrons heavier are left out."], "values": {"plasma_frequency_eV": 2.96, "rms_fermi_velocity_1e5_m_per_s": 5.01, "resistivity_times_mean_free_path_1e-16_ohm_m2": 30.2, "lowest_plasma_frequency_eV": 2.44, "highest_plasma_frequency_eV": 3.41, "resistivity_times_mean_free_path_along_best_axis_1e-16_ohm_m2": 23.8, "resistivity_times_mean_free_path_along_worst_axis_1e-16_ohm_m2": 43.7}, "structure": {"cell": {"a": 4.763, "b": 10.773, "c": 14.348}, "sites": [["La", "2a", 0, 0, 0], ["La", "4i", 0, 0, 0.2989], ["Mg", "2d", 0.5, 0, 0.5], ["Mg", "4h", 0, 0.1913, 0.5], ["In", "8l", 0, 0.2884, 0.1386], ["In", "8l", 0, 0.3668, 0.3452]], "relaxed_in": "r²SCAN", "starting_structure": "a calculated one from the Alexandria database"}, "ground_state": {"method": "r²SCAN", "program": "dft", "energy_above_hull_meV_per_atom": 5, "magnetic_order": "none"}, "notes_on_the_results": {"notes": ["The plasma frequency is 3.41 eV along b, 2.96 along a and 2.44 along c, with a root mean square of 2.96. On their own k-mesh, these sums have 0.35 states per eV and atom at the Fermi level.", "The resistivity times λ is 23.8 × 10⁻¹⁶ Ω m² along b, 29.1 along a and 43.7 along c, with a harmonic mean of 30.2."]}, "run_times": {"this_property": ["r²SCAN single point with band energies, 9 runs (14 atoms, 135 k-points): from 14 s (bands at 54 k-points) to 2.3 min (bands at 1,642 k-points) on 16 vCPUs, summing to 8.8 min.", "BoltzTraP2, band interpolation and Boltzmann transport, 5 runs (14 atoms, 7 bands): from 3 s (54 irreducible k-points) to 18 s (1,642 irreducible k-points) on 4 vCPUs (AMD EPYC), summing to 34 s.", "Together these used 2.4 vCPU-hours."]}}